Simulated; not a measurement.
{"formula": "Rb3K3Te2S4", "space_group": "P-62m", "property": "orbital make-up of the electronic states", "method": {"name": "r²SCAN+rVV10, with Löwdin's projections of the states", "program": "our DFT code", "known_error": "In our tests on 61 crystals, our DFT code and VASP agreed within 0.05 eV on a centre and 1 point on a share nine times in ten, but another choice of orbitals often changes a share by 10 to 60% of itself, and typically moves a centre by 0.1 eV, or by 0.3 for an early metal's d and 0.7 for a metal's p."}, "notes": ["Our DFT code projects the states on free atoms' orbitals, made orthogonal by Löwdin's method, and our own script averages over energy, so counts and shares are approximate.", "A shell's centre is the mean energy of the middle 80% of its filled states, over all its element's atoms, and its marks are the means around their 10% and 90% points. Its count includes its share of the bonds, so a formally empty shell has one too.", "Energies are from the valence-band top, and states are counted down to −17 eV. A shell may have gaps between its marks, so its centre is a mean and needn't be a level. Weight in a distant band can pull a mark far out, and the centre too.", "The shares of the highest filled and the lowest empty state are means over any states that are degenerate with them. Those within 0.3 eV can differ, since a flatter band nearby can outweigh that state.", "The rest of the states lies in shells that aren't named, such as most elements' outer s, or in no orbital, as between the atoms. Most metals' empty p shells aren't projected on, so their neighbours' counts and shares take in part of that weight.", "These states are calculated without spin–orbit coupling, which would split Rb 4p and Te 5p.", "The remaining notes are on the crystal's structure and ground state.", "Without spin–orbit coupling, a narrow gap in r²SCAN+rVV10 of a compound of Sb, Te, Hg or Tl can be too wide as well as too narrow.", "With spin–orbit coupling a gap in r²SCAN+rVV10 is usually too narrow, so it needn't be nearer the real one than the gap without."], "structure": {"cell": {"a": 8.91, "c": 6.272}, "sites": [["Rb", "3f", 0.382, 0, 0], ["K", "3g", 0.6614, 0, 0.5], ["Te", "2e", 0, 0, 0.2218], ["S", "4h", "1/3", "2/3", 0.3293]], "relaxed_in": "r²SCAN+rVV10", "starting_structure": "a calculated one from the Open Quantum Materials Database"}, "values": {"filled_shells": {"Rb 4p": {"electrons_per_atom": 6.0, "centre_eV": -11.26, "lower_mark_eV": -11.5, "upper_mark_eV": -11.0}, "K 3p": {"electrons_per_atom": 6.0, "centre_eV": -13.59, "lower_mark_eV": -13.8, "upper_mark_eV": -13.3}, "Te 5s": {"electrons_per_atom": 1.8, "centre_eV": -10.18, "lower_mark_eV": -11.8, "upper_mark_eV": -8.3}, "Te 5p": {"electrons_per_atom": 4.8, "centre_eV": -1.56, "lower_mark_eV": -3.8, "upper_mark_eV": -0.2}, "S 3p": {"electrons_per_atom": 4.9, "centre_eV": -2.22, "lower_mark_eV": -5.1, "upper_mark_eV": -0.4}}, "shares_within_0.3_eV_of_the_valence_band_top_percent": {"Te 5p": 81, "S 3p": 15, "the rest": 4}, "shares_within_0.3_eV_of_the_conduction_band_bottom_percent": {"Te 5p": 83, "Te 5s": 11, "the rest": 6}, "shares_of_the_highest_filled_state_percent": {"Te 5p": 80, "S 3p": 18, "the rest": 2}, "shares_of_the_lowest_empty_state_percent": {"Te 5p": 82, "Te 5s": 12, "the rest": 7}}, "ground_state": {"method": "r²SCAN+rVV10", "program": "our DFT code", "energy_above_hull_meV_per_atom": 30, "magnetic_order": "none"}, "notes_on_the_results": {"notes": ["The highest energy at which Rb 4p holds most of the states is −10.84 eV, with no empty range between that and the next filled states. The highest energy at which K 3p holds most of the states is −13.09 eV, and the next band begins 1.25 eV above that."]}, "run_times": {"this_property": ["Our DFT code, r²SCAN+rVV10 single point with density of states (12 atoms, 80 k-points, 441-point k-mesh for the density of states): 33 s on 16 vCPUs (Intel Xeon)."]}}